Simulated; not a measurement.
{"material": "amorphous SiO₂/largely crystalline HfO₂ with an oxide layer of 50% Ga and 50% Ti", "family": "dipole layers between amorphous silica and largely crystalline hafnia", "design": {"dopant": "Ga", "codopant": "Ti", "share": 50}, "added_cations_1e14_per_cm2": {"Ga": 3.63, "Ti": 3.63}, "method": "Learned potentials made this structure. NEP89 quenched the two films, and PET-MAD relaxed them, and then, with every mass set to 25 u, melted the middle of the stack at 5000 K, held it at 3200 K for 4.5 ps, cooled it to 1400 K in 9 ps and then to 100 K, and relaxed it. r²SCAN at 500 eV (PAW, Γ point, dipole correction) then relaxed it for up to 12 steps, towards 0.12 eV/Å. Atoms tagged 0 stayed where the potentials put them, and those tagged 2 moved as one body. The undoped stacks' and crystalline oxides' values were calculated beforehand in the DFT code, with the same PAW files. A threshold shift is the vacuum step of a blank, which is the same stack with a layer of HfO₂, less this stack's.", "check_against_measurements": "This method missed its check: for six elements, differences between mean shifts were 0.32 V off, where 0.25 was allowed and predicting no change gives 0.44. That supports a large change's direction, and not its size. The other quantities are unchecked. No measured shift was compared for Ga. Measured with Ti alone, in other stacks: about +0.25 V for 1 nm of its oxide (Maeng et al., Applied Physics Letters 96, 082905, 2010).", "limits": "There is no silicon channel, gate metal or fixed charge, and the layer was put at the interface by hand. The potentials have no explicit long-range electrostatics. PET-MAD's energies favour large dipoles more than r²SCAN's do, so it probably exaggerates differences between layers. The slab's free faces can set its gap. The melt's height is fixed by an assumed volume for each oxide, which the added thickness mostly repeats.", "note": "This is one small glass. Its step scatters from glass to glass by 0.6 to 1.2 V, depending on the layer, so only the mean of many is a prediction. A state's shares are as the DFT code divides it among the atoms, and another division would give other shares.", "zero_of_the_shifts": "The blank only adds HfO₂ to HfO₂, which should shift nothing, yet its vacuum step lies 0.26 ± 0.05 V from that of the stack with no layer, for an unknown cause. So the zero of these shifts is unsure by about that much, and those from the blank were mostly more negative than the measured ones.", "threshold_shift_of_all_cells_V": {"mean": 0.102, "standard_error": 0.063, "cells": 127, "mean_from_the_stack_with_no_layer": 0.364}, "r2SCAN": {"vacuum_step_hafnia_less_silica_eV": -2.24, "slab_gap_eV": 3.233, "highest_filled_state_shares": {"O": 0.95, "Si": 0.03, "Hf": 0.0, "Ga": 0.01, "Ti": 0.01}, "lowest_empty_state_shares": {"O": 0.21, "Si": 0.0, "Hf": 0.05, "Ga": 0.0, "Ti": 0.73}, "threshold_shift_V": 0.747, "largest_force_left_eV_per_angstrom": 0.114, "dopants": {"Ga": {"effective_coordination_number": 4.07, "oxygen_bond_angstrom": 1.872, "share_of_its_oxygens_on_Si": 0.43, "share_of_its_oxygens_on_Hf": 0.29}, "Ti": {"effective_coordination_number": 4.61, "oxygen_bond_angstrom": 1.898, "share_of_its_oxygens_on_Si": 0.17, "share_of_its_oxygens_on_Hf": 0.61}}, "Si_O_Si_bridges": 43, "oxygens_on_one_Si": 10, "O_O_bonds": 0}, "HSE06_on_that_structure": {"vacuum_step_hafnia_less_silica_eV": -2.378, "slab_gap_eV": 4.539}, "structure_from_the_learned_potentials": {"cell_angstrom": [10.5, 10.5, 29.0], "elements": "O Si Si O O Si Si O O Si O O Si O O O O O Si O O O O O O O O O Si O O Si O O O Si Si O O O Si O O O Si O O Si O O Si Si Si O Si O O O O Si O O Si Si Si O Si Si O O O O Hf Hf O Hf Hf O O O Hf Hf O O O O O O O O O O Hf O O O Hf Hf Hf O O O O O O Hf O Hf O O O O O O O O O Hf Hf Hf O O O Hf O O O Hf O O Hf Hf Hf O O Hf O O Hf O O Hf O Hf Ga Ga O O Ti Ti O Ti O O O Ga O O O Ti Ga O O O O O", "tags": "1000101111101001001100001010101011101111000010000101110001101010001001101211121122121222121222211212211122211212112222212111111212112122221111221111111111111111111111", "positions_angstrom": [[9.896, 0.042, 10.074], [2.773, 7.508, 6.191], [5.548, 6.995, 6.995], [3.584, 1.217, 7.936], [2.475, 2.522, 9.678], [3.217, 6.475, 8.701], [10.463, 4.981, 10.722], [3.071, 2.391, 12.125], [3.495, 0.235, 10.49], [4.984, 9.151, 13.256], [8.372, 2.5, 9.214], [2.497, 7.604, 7.791], [3.179, 0.745, 12.024], [8.548, 8.969, 6.033], [0.393, 4.509, 6.77], [1.19, 8.04, 15.056], [6.854, 7.806, 7.507], [10.115, 5.268, 9.133], [3.686, 1.452, 9.467], [4.67, 8.226, 11.931], [9.142, 8.653, 8.603], [6.147, 5.694, 6.234], [2.276, 0.732, 5.804], [8.913, 0.657, 7.57], [1.481, 4.459, 11.05], [10.33, 0.14, 5.426], [1.711, 0.067, 12.248], [8.212, 4.478, 7.477], [1.099, 9.143, 11.769], [4.796, 1.503, 5.654], [9.399, 3.878, 11.242], [2.027, 4.667, 6.723], [3.12, 6.77, 10.286], [10.322, 8.856, 12.726], [5.133, 2.067, 9.848], [0.05, 9.358, 9.024], [5.465, 3.642, 9.733], [4.345, 0.15, 12.975], [8.036, 9.275, 11.641], [2.041, 7.928, 12.347], [6.69, 4.342, 6.934], [7.545, 0.778, 5.31], [4.416, 7.71, 6.039], [2.776, 3.269, 6.314], [8.439, 0.078, 10.865], [5.593, 3.934, 8.076], [2.401, 5.958, 5.756], [9.656, 5.201, 7.585], [9.346, 6.672, 6.974], [8.268, 1.563, 11.605], [8.824, 0.057, 6.038], [2.775, 3.508, 10.923], [1.328, 9.282, 16.079], [1.012, 8.73, 10.177], [1.202, 10.078, 6.131], [2.55, 5.073, 8.212], [4.798, 6.534, 8.355], [10.248, 6.273, 11.679], [4.17, 4.317, 10.499], [6.364, 1.635, 6.067], [6.799, 3.854, 10.657], [6.475, 1.238, 7.649], [8.183, 2.962, 10.757], [3.366, 1.736, 6.421], [7.773, 1.135, 8.632], [0.888, 9.844, 7.722], [3.43, 7.16, 11.829], [8.456, 7.984, 7.299], [6.737, 3.186, 5.822], [3.499, 6.068, 13.013], [7.298, 0.091, 9.714], [1.851, 8.677, 5.538], [4.508, 3.061, 19.451], [4.508, 2.086, 23.264], [2.854, 9.59, 16.599], [8.026, 3.155, 19.625], [1.025, 8.105, 19.532], [2.757, 0.938, 23.688], [2.236, 4.527, 16.363], [7.914, 4.422, 18.095], [2.755, 10.004, 22.161], [6.26, 10.002, 22.159], [2.657, 4.376, 19.64], [4.508, 3.339, 21.683], [3.361, 6.797, 16.148], [6.26, 8.63, 23.629], [9.758, 8.628, 23.64], [8.019, 8.591, 21.678], [1.049, 6.536, 18.124], [2.756, 6.19, 23.69], [6.187, 9.716, 20.07], [4.508, 0.615, 21.874], [9.755, 4.749, 22.165], [8.007, 5.867, 21.87], [6.259, 0.937, 23.687], [2.661, 9.661, 19.938], [8.072, 8.378, 19.605], [4.507, 7.337, 23.261], [2.942, 5.689, 17.883], [1.0, 8.591, 21.678], [8.01, 3.341, 21.681], [9.869, 9.668, 19.968], [6.383, 6.968, 16.149], [6.502, 1.875, 19.367], [1.007, 0.618, 21.872], [2.754, 4.75, 22.168], [4.506, 5.864, 21.875], [1.006, 2.989, 19.435], [4.715, 4.43, 17.98], [6.259, 3.379, 23.636], [0.732, 0.13, 15.487], [8.01, 0.618, 21.869], [4.618, 9.468, 18.216], [2.811, 7.115, 19.747], [1.007, 3.34, 21.685], [2.754, 8.63, 23.629], [6.258, 6.189, 23.688], [8.01, 2.085, 23.263], [6.258, 4.751, 22.164], [6.324, 5.733, 18.358], [4.509, 8.589, 21.678], [8.644, 8.805, 16.058], [4.546, 1.488, 18.05], [4.745, 8.326, 16.343], [9.75, 7.146, 19.85], [9.601, 1.884, 19.504], [9.788, 4.42, 20.065], [8.009, 7.337, 23.26], [8.738, 7.258, 13.987], [9.753, 3.377, 23.639], [9.846, 0.34, 18.201], [2.905, 0.39, 18.347], [1.004, 7.338, 23.262], [1.134, 1.345, 18.067], [9.754, 6.185, 23.69], [9.758, 9.999, 22.163], [9.758, 0.934, 23.69], [1.005, 5.866, 21.874], [4.526, 8.157, 19.718], [6.232, 4.435, 20.051], [8.094, 6.994, 18.001], [9.723, 5.645, 18.343], [2.758, 3.38, 23.64], [1.007, 2.084, 23.267], [8.307, 9.079, 13.374], [9.94, 1.294, 15.043], [6.057, 10.214, 16.504], [4.096, 8.48, 14.452], [10.458, 7.008, 13.332], [6.107, 0.24, 18.417], [6.473, 9.172, 13.888], [0.545, 4.456, 15.786], [2.805, 1.922, 19.8], [8.593, 0.29, 14.192], [6.364, 7.145, 19.86], [2.603, 6.755, 14.501], [8.836, 1.17, 16.629], [0.269, 3.941, 17.776], [4.664, 6.962, 18.052], [8.212, 7.121, 15.928], [7.691, 10.387, 15.779], [0.02, 2.985, 14.926], [0.943, 5.697, 14.23], [9.554, 5.756, 16.233], [7.903, 9.99, 18.347], [0.634, 9.177, 17.684]]}, "structure_after_r2SCAN": {"cell_angstrom": [10.5, 10.5, 29.0], "elements": "O Si Si O O Si Si O O Si O O Si O O O O O Si O O O O O O O O O Si O O Si O O O Si Si O O O Si O O O Si O O Si O O Si Si Si O Si O O O O Si O O Si Si Si O Si Si O O O O Hf Hf O Hf Hf O O O Hf Hf O O O O O O O O O O Hf O O O Hf Hf Hf O O O O O O Hf O Hf O O O O O O O O O Hf Hf Hf O O O Hf O O O Hf O O Hf Hf Hf O O Hf O O Hf O O Hf O Hf Ga Ga O O Ti Ti O Ti O O O Ga O O O Ti Ga O O O O O", "tags": "1000101111101001001100001010101011101111000010000101110001101010001001101211121122121222121222211212211122211212112222212111111212112122221111221111111111111111111111", "positions_angstrom": [[9.9, 0.032, 10.083], [2.773, 7.508, 6.191], [5.548, 6.995, 6.995], [3.584, 1.217, 7.936], [2.458, 2.474, 9.69], [3.217, 6.475, 8.701], [10.446, 4.934, 10.71], [3.025, 2.315, 12.137], [3.474, 0.192, 10.491], [4.9, 9.032, 13.291], [8.363, 2.49, 9.234], [2.497, 7.604, 7.791], [3.12, 0.666, 12.025], [8.548, 8.969, 6.033], [0.393, 4.509, 6.77], [1.052, 7.784, 14.979], [6.854, 7.806, 7.507], [10.115, 5.268, 9.133], [3.676, 1.414, 9.471], [4.651, 8.075, 11.982], [9.142, 8.653, 8.603], [6.147, 5.694, 6.234], [2.276, 0.732, 5.804], [8.913, 0.657, 7.57], [1.453, 4.402, 11.054], [10.33, 0.14, 5.426], [1.655, -0.021, 12.246], [8.212, 4.478, 7.477], [1.058, 9.042, 11.776], [4.796, 1.503, 5.654], [9.373, 3.849, 11.248], [2.027, 4.667, 6.723], [3.098, 6.716, 10.291], [10.281, 8.731, 12.736], [5.12, 2.033, 9.85], [0.05, 9.358, 9.024], [5.446, 3.61, 9.732], [4.252, 0.02, 12.994], [8.025, 9.197, 11.563], [2.02, 7.853, 12.352], [6.69, 4.342, 6.934], [7.545, 0.778, 5.31], [4.416, 7.71, 6.039], [2.776, 3.269, 6.314], [8.431, 0.042, 10.85], [5.593, 3.934, 8.076], [2.401, 5.958, 5.756], [9.656, 5.201, 7.585], [9.346, 6.672, 6.974], [8.242, 1.515, 11.616], [8.824, 0.057, 6.038], [2.753, 3.453, 10.938], [1.149, 8.898, 16.138], [0.979, 8.676, 10.175], [1.202, 10.078, 6.131], [2.55, 5.073, 8.212], [4.798, 6.534, 8.355], [10.226, 6.22, 11.682], [4.147, 4.263, 10.52], [6.364, 1.635, 6.067], [6.77, 3.81, 10.68], [6.475, 1.238, 7.649], [8.155, 2.926, 10.778], [3.366, 1.736, 6.421], [7.773, 1.135, 8.632], [0.888, 9.844, 7.722], [3.378, 7.056, 11.847], [8.456, 7.984, 7.299], [6.737, 3.186, 5.822], [3.384, 5.898, 12.981], [7.296, 0.08, 9.699], [1.851, 8.677, 5.538], [4.242, 2.502, 19.478], [4.294, 1.433, 23.269], [2.657, 9.339, 16.538], [7.847, 2.517, 19.621], [0.811, 7.504, 19.534], [2.542, 0.285, 23.694], [2.06, 4.148, 16.292], [7.71, 3.854, 18.129], [2.54, 9.35, 22.166], [6.046, 9.349, 22.164], [2.44, 3.802, 19.61], [4.293, 2.686, 21.688], [3.142, 6.475, 16.148], [6.045, 7.976, 23.634], [9.543, 7.975, 23.646], [7.804, 7.938, 21.683], [0.843, 5.95, 18.143], [2.541, 5.537, 23.695], [5.963, 9.098, 20.082], [4.293, -0.039, 21.879], [9.541, 4.095, 22.17], [7.793, 5.214, 21.875], [6.044, 0.284, 23.692], [2.45, 9.047, 19.986], [7.864, 7.826, 19.598], [4.293, 6.684, 23.266], [2.804, 5.218, 17.85], [0.785, 7.938, 21.683], [7.795, 2.688, 21.686], [9.675, 9.044, 19.908], [6.26, 6.885, 15.814], [6.268, 1.298, 19.43], [0.792, -0.035, 21.877], [2.54, 4.097, 22.173], [4.292, 5.211, 21.88], [0.758, 2.432, 19.407], [4.492, 3.914, 18.024], [6.044, 2.726, 23.641], [0.217, -0.315, 15.892], [7.795, -0.036, 21.874], [4.38, 8.954, 18.24], [2.674, 6.532, 19.634], [0.792, 2.686, 21.69], [2.539, 7.977, 23.634], [6.043, 5.536, 23.693], [7.795, 1.431, 23.268], [6.043, 4.098, 22.17], [6.128, 5.112, 18.506], [4.294, 7.936, 21.683], [8.498, 8.523, 16.236], [4.301, 0.966, 18.113], [4.578, 7.978, 16.324], [9.5, 6.543, 19.809], [9.361, 1.268, 19.404], [9.581, 3.803, 20.053], [7.794, 6.684, 23.266], [8.67, 7.132, 13.995], [9.539, 2.724, 23.644], [9.625, -0.264, 18.014], [2.672, -0.148, 18.442], [0.79, 6.685, 23.267], [0.915, 0.798, 18.135], [9.54, 5.532, 23.695], [9.543, 9.346, 22.168], [9.543, 0.28, 23.695], [0.79, 5.212, 21.879], [4.375, 7.577, 19.695], [6.007, 3.809, 20.085], [7.767, 6.471, 17.956], [9.486, 5.084, 18.306], [2.543, 2.726, 23.645], [0.792, 1.431, 23.272], [8.254, 8.893, 13.272], [9.67, 1.013, 15.179], [5.848, 9.795, 16.545], [4.034, 8.33, 14.468], [10.382, 6.883, 13.364], [5.896, -0.284, 18.453], [6.425, 9.099, 13.86], [0.36, 4.119, 15.75], [2.566, 1.355, 19.883], [8.474, 0.013, 14.205], [6.168, 6.525, 19.973], [2.432, 6.361, 14.489], [8.476, 0.812, 16.671], [0.079, 3.434, 17.718], [4.642, 6.446, 17.965], [8.04, 6.846, 15.936], [7.407, 10.004, 15.661], [-0.142, 2.626, 14.914], [0.778, 5.43, 14.216], [9.36, 5.356, 16.216], [7.672, 9.506, 18.432], [0.564, 8.584, 17.726]]}, "run_times": ["melt and quench of 2 cells with the learned potential PET-MAD, 64 runs (166 atoms): 3,446 to 5,649 s each on 4 vCPUs (AMD EPYC).", "r²SCAN relaxation, 128 runs (166 atoms): 92 to 744 s each on 16 vCPUs (AMD EPYC, Intel Xeon).", "HSE06 single point, 4 runs (166 atoms): 446 to 1,304 s each on 16 vCPUs (AMD EPYC, Intel Xeon)."]}